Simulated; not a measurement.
{"formula": "MgRh2Si", "space_group": "Fm-3m", "property": "relaxed structure and formation energy", "method": {"name": "r²SCAN", "program": "dft", "known_error": "On alloys and other crystals with few anions or none in our tests, it missed measured formation enthalpies by 0.05 eV per atom and volumes by 1.5% on average. Its competing phases and elements may have used one too. Put on one zero, their energies agreed within 0.13 meV per atom in nine of ten, but about one magnetic run in fifty ended in another state."}, "notes": ["A learned potential took the relaxation's first steps, and DFT finished it. No distortion of lower symmetry was looked for, except any that an order of spins or orbitals brings, so the crystal may be unstable against one.", "The hull is built from a list of measured and predicted phases of these elements, in the same method. Most of those were relaxed by a learned potential and then loosely by DFT, which in a few left the potential's cell as it was.", "In our tests the cohesive energies of 22 transition metals missed by 0.4 eV per atom on average, and a compound carries its elements' errors in proportion.", "The states at the Fermi level are averaged over about 0.1 eV.", "The formation energy is relative to hcp Mg, fcc Rh and diamond Si.", "Our list of phases has no other structure of this formula, so none was compared.", "The relaxed crystal is itself among the listed phases, one from the Materials Project."], "values": {"formation_energy_eV_per_atom": -0.799, "energy_above_hull_meV_per_atom": 0, "cohesive_energy_eV_per_atom": 5.11, "band_gap_eV": 0.0, "states_at_fermi_level_per_eV_per_atom": 0.24, "unenhanced_sommerfeld_coefficient_mJ_per_K2_per_mol_of_atoms": 0.56, "density_g_per_cm3": 8.14, "volume_Å3_per_atom": 13.17, "magnetic_order": "none", "dimensions_of_bonding": 3, "is_polar": false, "nearest_neighbours_Å": {"Mg–Rh": 2.58, "Rh–Si": 2.58}, "neighbours": {"Mg": "8 Rh at 2.58 Å and 6 Si at 2.98 Å", "Rh": "4 Si at 2.58 Å, 4 Mg at 2.58 Å and 6 Rh at 2.98 Å", "Si": "8 Rh at 2.58 Å and 6 Mg at 2.98 Å"}, "lowest_mixture_of_other_formulas": [{"formula": "Mg2Rh3Si", "space_group": "Cmmm", "share_of_atoms": 0.562, "formation_energy_eV_per_atom": -0.768, "structure_is_from": "Alexandria"}, {"formula": "MgRh6Si4", "space_group": "P-6m2", "share_of_atoms": 0.344, "formation_energy_eV_per_atom": -0.847, "structure_is_from": "Alexandria"}, {"formula": "MgRhSi", "space_group": "Pnma", "share_of_atoms": 0.094, "formation_energy_eV_per_atom": -0.745, "structure_is_from": "OQMD"}], "energy_above_that_mixture_meV_per_atom": -6}, "structure": {"cell": {"a": 5.951}, "sites": [["Mg", "4a", 0, 0, 0], ["Rh", "8c", 0.25, 0.25, 0.25], ["Si", "4b", 0.5, 0.5, 0.5]], "relaxed_in": "r²SCAN", "before_relaxation": {"source": "a calculated one from the Materials Project", "space_group": "Fm-3m", "cell": {"a": 5.956}, "sites": [["Mg", "4a", 0, 0, 0], ["Rh", "8c", 0.25, 0.25, 0.25], ["Si", "4b", 0.5, 0.5, 0.5]]}}, "notes_on_the_results": {"notes": ["No lower state came from starting with parallel spins."]}, "run_times": {"relaxation_and_ground_state": ["The learned potential PET-MAD, first guess at the structure, which DFT may not use (4 atoms): 11 s on 4 vCPUs (AMD EPYC).", "r²SCAN single point, 4 runs (4 atoms): from 5 s (6×6×6 k-mesh, spin-polarised) to 5 s (9×9×9 k-mesh, spin-polarised, light settings) on 4 vCPUs (AMD EPYC), summing to 20 s.", "r²SCAN relaxation, 2 runs (4 atoms): 6 s (9×9×9 k-mesh, 5 steps) and 11 s (16×16×16 k-mesh, 4 steps) on 4 vCPUs (AMD EPYC).", "r²SCAN single point with band energies (4 atoms, 1,024 k-points, bands at 145 k-points): 7 s on 4 vCPUs (AMD EPYC).", "Together these used 3.7 vCPU-minutes."]}}